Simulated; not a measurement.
{"formula": "MnPSe3", "space_group": "R-3", "property": "a magnetic insulator's quasiparticle gap, and each spin's band edges", "method": {"name": "spin-polarised G₀W₀, starting from the crystal as relaxed in r²SCAN+rVV10", "program": "VASP 6.6.1", "settings": {"start": "r²SCAN"}, "as_run": ["G₀W₀ from r²SCAN, by VASP, on its structure and magnetic order from r²SCAN+rVV10, with the screening's full dependence on frequency and without spin–orbit coupling or phonons.", "The shifts are those of like states in self-consistent r²SCAN+U, at the edges' k-points and others near them in energy. That run has a U of 4 eV, starts from the collinear filling of the d orbitals, and tries no other."], "by_quantity": ["band gap, least direct gap: G₀W₀ from r²SCAN", "band gap: G₀W₀ from r²SCAN with spin–orbit coupling"], "spin_orbit_shift_from": {"band gap": "r²SCAN+U"}, "in_general": "One step of many-body perturbation theory corrects each spin's band edges, in the ground state's magnetic order. Multiplets and phonons are left out, as is spin–orbit coupling unless named. Against 15 magnets' measured, mostly optical gaps, G₀W₀ from r²SCAN missed by 0.35 eV on average. From HSE06 it was near for Mn²⁺, and otherwise 0.8–1.8 eV too wide. In one more, nearly gapless in r²SCAN, both were far too narrow. VASP calculates every self-energy. Our own scripts extrapolate its results in mesh and basis, carry the basis's effect from state to state by a fit, interpolate between k-points, and add spin–orbit shifts from r²SCAN+U, or else PBEsol+U.", "caveats": ["In tests on several magnets, a second GW code with other pseudopotentials gave gaps up to 0.6 eV wider or narrower, which the stated numerical error doesn't cover."]}, "caution": "Some of these results are doubtful; see the notes after them.", "structure": {"cell": {"a": 6.354, "c": 20.072}, "sites": [["Mn", "6c", 0, 0, 0.1675], ["P", "6c", 0, 0, 0.4446], ["Se", "18f", -0.0009, 0.3351, 0.2512]], "relaxed_in": "r²SCAN+rVV10", "starting_structure": "a calculated one from the Materials Project"}, "values": {"band_gap_by_G₀W₀_from_r²SCAN_in_eV": 2.61, "least_direct_gap_within_one_spin_by_G₀W₀_from_r²SCAN_in_eV": 2.68, "splitting_of_the_conduction_edge_between_the_spins_by_G₀W₀_from_r²SCAN_in_eV": 0, "splitting_of_the_valence_edge_between_the_spins_by_G₀W₀_from_r²SCAN_in_eV": 0, "edges_in_opposite_spins_by_G₀W₀_from_r²SCAN": false, "band_gap_of_the_r²SCAN_run_from_which_G₀W₀_starts_in_eV": 1.59, "margin_from_the_conduction_edge_up_to_the_lowest_empty_d_level_by_G₀W₀_from_r²SCAN_in_eV": null, "band_gap_by_G₀W₀_from_r²SCAN_with_spin–orbit_coupling_in_eV": 2.58, "splitting_of_the_conduction_edge_between_the_spins_by_G₀W₀_from_r²SCAN_with_spin–orbit_coupling_in_eV": 0, "margin_from_the_conduction_edge_up_to_the_lowest_empty_d_level_by_G₀W₀_from_r²SCAN_with_spin–orbit_coupling_in_eV": null}, "notes_on_the_results": {"notes": ["G₀W₀ from r²SCAN, by VASP, on its structure and magnetic order from r²SCAN+rVV10, with the screening's full dependence on frequency and without spin–orbit coupling or phonons.", "Band gap by G₀W₀: 2.61 eV, indirect, from a point near k = (0.31, −0.16, 0.21) to a point near k = (0.33, 0.33, 0.1). The least direct gap is 2.68 eV, at a point near k = (0.65, −0.32, 0.59). Here k is in the reciprocal axes of the conventional cell.", "By their charge within the atoms' spheres, at the nearest k-points that were calculated, the states at the top are 40% Se p and 28% Mn d, and those at the bottom 34% Mn d and 15% Se p. How far the lowest empty d level lies above the bottom isn't settled. In these runs r²SCAN's own gap is 1.59 eV. The electrons' permittivity ε∞, in the RPA on r²SCAN's orbitals, is 6.9 on the finest mesh. The quasiparticles' weights Z are 0.75 at the top and 0.73 at the bottom.", "Convergence: meshes of 4 and 8 k-points, with the screening and the empty bands cut off at 100 eV, put the two edge states 2.73 eV apart. Extrapolating the mesh changes that by +0.03 eV, and extrapolating the basis by −0.14 eV. These steps are numerical, and only their sum is G₀W₀'s gap. The basis's effect was found on a coarse mesh, with cutoffs of up to 350 eV, and carried to these states by a fit on their orbitals. The gap's numerical error is about ±0.08 eV, mostly from the k-mesh.", "With spin–orbit coupling and the spins along c, the gap is 2.58 eV. The shifts are those of like states in self-consistent r²SCAN+U, at the edges' k-points and others near them in energy. That run has a U of 4 eV, starts from the collinear filling of the d orbitals, and tries no other."], "on_the_method": {"caveats": ["The gap's numerical error is about ±0.08 eV, mostly from the k-mesh."], "uncertainty_of_the_calculation": {"band gap": "0.08 eV"}}}, "run_times": {"this_calculation": ["VASP, G₀W₀@r²SCAN quasiparticle energies with their ground state, 3 runs (10 atoms, 624 bands, 100 eV screening cutoff, spin-polarised): from 2.3 min (1 k-point) to 12 min (2×2×2 k-mesh) on 16 vCPUs (AMD EPYC), summing to 18 min.", "VASP, G₀W₀@r²SCAN quasiparticle energies with their ground state, 2 runs (10 atoms, 1 k-point, spin-polarised): 13 min (2,304 bands, 260 eV screening cutoff) and 34 min (3,584 bands, 350 eV screening cutoff) on 32 vCPUs (AMD EPYC).", "VASP, r²SCAN+U band energies with and without spin–orbit coupling, including ground states in r²SCAN and r²SCAN+U (10 atoms, 1 k-point, spin-polarised): 8.3 min on 16 vCPUs (Intel Xeon).", "Together these used 33 vCPU-hours."]}}